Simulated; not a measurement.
{"formula": "Ag8GaAl4", "space_group": "Amm2", "property": "optical response and colour of a metal", "method": {"name": "r²SCAN", "program": "dft", "known_error": "In our tests on 21 metals, its reflectance near 633 nm missed the measured one by 4 percentage points in the median, but by 19 to 28 in copper, TiN and AuAl₂, and in an earlier test by 38 in VN."}, "notes": ["The spectrum is that of independent particles, without local fields or spin–orbit coupling. The free electrons' damping isn't calculated, but taken as 0.1 eV. The transitions between bands are smeared by 0.1 eV, and their lifetimes, which would smooth peaks and dips, are left out.", "A reflectance is a flat surface's at normal incidence, and the colour is that of its mirror reflection in daylight. They and ε are means over polarisations. The film is free-standing and has that mean ε, and the sunlight is AM1.5G. The sphere is far smaller than the wavelength, and a value for a range is a mean over photon energy.", "r²SCAN puts the filled d bands of Ag too high, so any transitions from them begin too low, in a true metal by some tenths of an eV.", "The lowest plasmon is taken as the first energy at which ε₁ rises through zero with an ε₂ under 2, or under 5 if that zero is sharp. The strongest peak of energy loss can lie far higher. Over 8 eV ε₁ often grazes zero, so the plasmon can be many eV wide, and another zero could have counted. Its energy hasn't been tested against measurement."], "values": {"unscreened_plasma_energy_of_free_electrons_eV": 5.85, "least_unscreened_plasma_energy_over_polarisations_eV": 4.62, "polarisation_of_plasmon_and_onset": "along b", "lowest_plasmon_eV": 10.25, "interband_onset_eV": null, "reflectance_percent": {"450 nm": 67, "550 nm": 65, "633 nm": 68, "650 nm": 67}, "permittivity_at_633_nm": {"ε1": -12, "ε2": 20}, "interband_ε2": {"0.5 eV": 141, "0.75 eV": 68, "1 eV": 38, "1.25 eV": 26, "1.5 eV": 21, "2 eV": 19, "3 eV": 11, "5 eV": 3.5}, "plasmonic_quality_−ε1/ε2_at_633_nm": 0.61, "colour_CIELAB": {"L*": 85, "a*": 2, "b*": -1, "C*": 2}, "sunlight_absorbed_by_an_opaque_piece_percent": 25, "daylight_through_a_10_nm_film_percent": 22, "width_of_hyperbolic_range_eV": 0.0, "absorption_of_a_small_sphere_in_water_um2_per_um3": {"400 to 700 nm": 14, "700 to 1350 nm": 3.1}, "mean_interband_ε2_from_800_to_2500_nm": 50}, "structure": {"cell": {"a": 2.956, "b": 4.612, "c": 31.854}, "sites": [["Ag", "2a", 0, 0, 0], ["Ag", "2a", 0, 0, 0.1449], ["Ag", "2a", 0, 0, 0.2936], ["Ag", "2a", 0, 0, 0.6953], ["Ag", "2b", 0.5, 0, 0.3709], ["Ag", "2b", 0.5, 0, 0.5247], ["Ag", "2b", 0.5, 0, 0.7724], ["Ag", "2b", 0.5, 0, 0.9233], ["Ga", "2a", 0, 0, 0.6017], ["Al", "2a", 0, 0, 0.4475], ["Al", "2a", 0, 0, 0.8474], ["Al", "2b", 0.5, 0, 0.0728], ["Al", "2b", 0.5, 0, 0.2189]], "relaxed_in": "r²SCAN", "starting_structure": "a calculated one from the Alexandria database"}, "ground_state": {"method": "r²SCAN", "program": "dft", "energy_above_hull_meV_per_atom": 21, "magnetic_order": "none"}, "notes_on_the_results": {"notes": ["The free electrons' plasma energy is 5.85 eV (6.1 along a, 6.6 along b and 4.6 along c). The plasmon is given for light polarised along b, where the crystal conducts best. With the transitions between bands, the lowest plasmon lies at 10.25 eV, where that polarisation's ε₁ rises through zero and ε₂, with the free electrons' part, is 1.8.", "For light polarised along b, the ε₂ of the transitions between bands is already over 1 at 0.3 eV, the lowest energy that is looked at, so no onset is given. A clear window, in which it stays under 1 just above the plasmon, is looked for only where the plasmon lies under 5 eV.", "At 633 nm, depending on the polarisation, it reflects 67% along a, 69% along b and 67% along c, a contrast of 2 points.", "The absorption of a small sphere of it in water has no strong, clear peak between 0.5 and 5 eV, but rises to 156 μm² per μm³ by 5 eV. The sphere's plasmon needs ε₁ near −3.5 and a small ε₂."]}, "run_times": {"this_property": ["r²SCAN single point with independent-particle optics (13 atoms, 264 k-points, 132-point k-mesh for the optics, 156 bands, k·p interpolation between the k-points): 3.1 min on 4 vCPUs (AMD EPYC)."]}}